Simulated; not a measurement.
{"formula": "KU(BO3)2", "space_group": "R-3", "property": "band gap", "method": {"name": "HSE06, without phonons or spin–orbit coupling", "program": "dft", "known_error": "We have no test on such magnets, and in our tests on four magnetic dioxides of actinides HSE06 missed the measured gap by 0.3 eV on average."}, "notes": ["Spin–orbit coupling, which is left out, splits a partly filled f shell, and may change this gap markedly.", "Coordinates of k are in the reciprocal axes of the conventional cell.", "The remaining notes are on the crystal's structure and ground state.", "The ground state's moments on uranium are the spins alone, without the orbital moments that spin–orbit coupling brings. The real moments on uranium, and their order, may be quite different, or they may vanish.", "r²SCAN+U can choose the wrong magnetic order, or give one to a crystal that really has none."], "caution": "The crystal's structure or ground state is in some doubt; see the notes after the results.", "values": {"band_gap_eV": 3.85, "gap_type": "direct", "valence_top_at": "Γ", "conduction_bottom_at": "Γ", "least_direct_gap_eV": 3.85, "band_gap_with_spin_orbit_eV": null, "sizes_of_the_largest_moments_within_atomic_spheres_μB": {"U": 0.89}}, "structure": {"cell": {"a": 5.259, "c": 17.588}, "sites": [["K", "3a", 0, 0, 0], ["U", "3b", 0, 0, 0.5], ["B", "6c", 0, 0, 0.237], ["O", "18f", 0.0433, 0.4495, 0.9042]], "relaxed_in": "r²SCAN+U (U = 1 eV on uranium)", "starting_structure": "a calculated one from the Alexandria database"}, "ground_state": {"method": "r²SCAN+U", "program": "dft", "energy_above_hull_meV_per_atom": 27, "band_gap_eV": 2.44, "band_gap_with_spin_orbit_eV": 2.28, "magnetic_order": "ferromagnetic", "kind_of_order_is_decided_in_this_method": false}, "notes_on_the_results": {"notes": ["Both edges belong to the majority spin.", "The valence bands are as high at the zone-boundary point k = (0.5, 0, 0.5), to within 0.01 eV.", "HSE06 with spin–orbit coupling isn't set up here for magnets. The change that the coupling makes in r²SCAN+U would leave a gap of 3.69 eV, but what it does to this partly filled shell there needn't hold in HSE06.", "The remaining notes are on the crystal's structure and ground state.", "The magnetic order is undecided, since the lowest states are too close to rank with confidence.", "The gap depends on the order: in r²SCAN+U and on the same k-points, another state, with opposed spins and no net moment, has a gap that is 0.19 eV wider."]}, "run_times": {"this_property": ["HSE06 single point with band energies, 2 runs (10 atoms, 4×4×4 k-mesh, bands at 2 k-points, spin-polarised): 40 to 72 s each on 16 vCPUs.", "PBEsol+U single point, 2 runs (10 atoms, 25 k-points, spin-polarised): 4 s each on 4 vCPUs (AMD EPYC).", "PBEsol+U search for the lowest filling of the orbitals (10 atoms, 25 k-points, spin-polarised, light settings): 29 s on 4 vCPUs (AMD EPYC).", "Together these used 32 vCPU-minutes."]}}